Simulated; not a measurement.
{"formula": "Na6ZnF8", "space_group": "Fm-3m", "property": "spin–orbit splittings at the band edges", "method": {"name": "r²SCAN with spin–orbit coupling", "program": "dft", "known_error": "In our tests on 11 semiconductors with no atom heavier than tellurium, r²SCAN's split-off energies were typically 5% under the measured ones (in Carrier and Wei, arXiv:cond-mat/0403409), while its gaps are usually too narrow, and its spin splittings have had only one test against measurement (Sakano et al., arXiv:1205.3005)."}, "notes": ["The bands, and so the gap, were made self-consistent with spin–orbit coupling, with no atom moved.", "The crystal has an inversion, which with time reversal keeps every level twofold, so no band's spins are split.", "The remaining notes are on the crystal's structure and ground state.", "The gap of a halide in r²SCAN is typically 25 to 35% too narrow, by our tests."], "structure": {"cell": {"a": 9.162}, "sites": [["Na", "24d", 0, 0.25, 0.25], ["Zn", "4a", 0, 0, 0], ["F", "8c", 0.25, 0.25, 0.25], ["F", "24e", 0.2223, 0, 0]], "relaxed_in": "r²SCAN", "starting_structure": "a calculated one, made by putting other elements into a structure from the Materials Project or the Crystallography Open Database and relaxing it with the learned potential PET-OMat"}, "values": {"r²SCAN_gap_without_the_coupling_eV": 5.76, "r²SCAN_gap_with_the_coupling_eV": 5.76, "valence_top_at": "X", "conduction_bottom_at": "Γ", "valence_spin_splitting_meV": 0, "valence_spin_splitting_coefficient_α_eV_Å": 0, "conduction_spin_splitting_meV": 0, "conduction_spin_splitting_coefficient_α_eV_Å": 0}, "ground_state": {"method": "r²SCAN", "program": "dft", "energy_above_hull_meV_per_atom": 2, "magnetic_order": "none"}, "notes_on_the_results": {"notes": ["Without the coupling, neither edge is a threefold level that lies clear of the other bands, so no split-off energy is given."]}, "run_times": {"this_property": ["r²SCAN+SOC single point with band energies (15 atoms, 4×4×4 k-mesh, with a search for the band edges over many further k-points): 7 s on 16 vCPUs (Intel Xeon)."]}}